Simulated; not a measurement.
{"formula": "AlTa3S6", "space_group": "P6_3/mcm", "property": "optical response and colour of a metal", "method": {"name": "r²SCAN", "program": "dft", "known_error": "In our tests on 21 metals, its reflectance near 633 nm missed the measured one by 4 percentage points in the median, but by 19 to 28 in copper, TiN and AuAl₂, and in an earlier test by 38 in VN."}, "notes": ["The spectrum is that of independent particles, without local fields or spin–orbit coupling. The free electrons' damping isn't calculated, but taken as 0.1 eV. The transitions between bands are smeared by 0.1 eV, and their lifetimes, which would smooth peaks and dips, are left out.", "A reflectance is a flat surface's at normal incidence, and the colour is that of its mirror reflection in daylight. They and ε are means over polarisations. The film is free-standing and has that mean ε, and the sunlight is AM1.5G. The sphere is far smaller than the wavelength, and a value for a range is a mean over photon energy."], "caution": "Some of these results are doubtful; see the notes after them.", "values": {"unscreened_plasma_energy_of_free_electrons_eV": null, "polarisation_of_plasmon_and_onset": "none, as they are those of the mean ε", "lowest_plasmon_eV": null, "interband_onset_eV": 1.25, "reflectance_percent": {"450 nm": 40, "550 nm": 38, "633 nm": 38, "650 nm": 39}, "permittivity_at_633_nm": {"ε1": 13, "ε2": 9.8}, "interband_ε2": {"0.5 eV": 0.08, "0.75 eV": 0.01, "1 eV": 0.0, "1.25 eV": 0.95, "1.5 eV": 5.0, "2 eV": 9.3, "3 eV": 11, "5 eV": 9.1}, "colour_CIELAB": {"L*": 68, "a*": 0, "b*": -2, "C*": 2}, "sunlight_absorbed_by_an_opaque_piece_percent": 62, "daylight_through_a_10_nm_film_percent": 36, "width_of_hyperbolic_range_eV": 0.0, "absorption_of_a_small_sphere_in_water_um2_per_um3": {"400 to 700 nm": 7.7, "700 to 1350 nm": 0.93}, "mean_interband_ε2_from_800_to_2500_nm": 1.0}, "structure": {"cell": {"a": 5.746, "c": 12.162}, "sites": [["Al", "2b", 0, 0, 0], ["Ta", "2a", 0, 0, 0.25], ["Ta", "4c", "1/3", "2/3", 0.25], ["S", "12k", 0.3347, 0, 0.1197]], "relaxed_in": "r²SCAN", "starting_structure": "a guess, made by putting other elements into another crystal's structure, and relaxing or resizing it with learned potentials"}, "ground_state": {"method": "r²SCAN", "program": "dft", "energy_above_hull_meV_per_atom": 0, "magnetic_order": "none"}, "notes_on_the_results": {"notes": ["In this method it is a semimetal, whose few free carriers depend on how the Fermi level is smeared. Their plasma energy comes out about 0.4 eV, which is too rough to count as a value, and the plasmon gets none either.", "Up to 8 eV, the mean ε₂ of the transitions between bands has local peaks of 12 at 2.8 eV and 13 at 6.2 eV. It first reaches 1 at 1.25 eV.", "At 633 nm, by axis, ε is 15 + 13i across c and 9.2 + 3.5i along c. Depending on the polarisation, it reflects 43% across c and 27% along c, a contrast of 15 points by the unrounded values.", "Between 0.5 and 5 eV, a small sphere of it in water absorbs with its most prominent peak at 3.92 eV, where its cross-section for each volume is 23 μm² per μm³ and ε is 3.2 + 7.3i for the polarisation that absorbs most. The sphere's plasmon needs ε₁ near −3.5 and a small ε₂.", "From 6.47 eV to 6.99 eV, ε₁ is negative for one polarisation and positive for another, and that is the widest of several such stretches. But to count as hyperbolic it has to be larger in size than ε₂ in both, and no such range is 0.05 eV wide. Within that stretch it comes nearest at 6.76 eV, where ε is −1.0 + 8.8i across c and 5.0 + 18i along c.", "The remaining notes are on the crystal's structure and ground state.", "The ground state's bands, in r²SCAN, touch or overlap only slightly, and that functional can close a real gap."]}, "run_times": {"this_property": ["r²SCAN single point with independent-particle optics (20 atoms, 256 k-points, 211 bands, k·p interpolation between the k-points): 2.6 min on 4 vCPUs (AMD EPYC)."]}}